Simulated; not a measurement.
{"formula": "Ti2NH", "space_group": "P3m1", "property": "orbital make-up of the electronic states", "method": {"name": "r²SCAN, with Löwdin's projections of the states", "program": "our DFT code", "known_error": "In our tests on 61 crystals, our DFT code and VASP agreed within 0.05 eV on a centre and 1 point on a share nine times in ten, but another choice of orbitals often changes a share by 10 to 60% of itself, and typically moves a centre by 0.1 eV, or by 0.3 for an early metal's d and 0.7 for a metal's p."}, "notes": ["Our DFT code projects the states on free atoms' orbitals, made orthogonal by Löwdin's method, and our own script averages over energy, so counts and shares are approximate.", "A shell's centre is the mean energy of the middle 80% of its filled states, over all its element's atoms, and its marks are the means around their 10% and 90% points. Its count includes its share of the bonds, so a formally empty shell has one too.", "What a shell has below the lowest energy that is counted, as in the 2s bands of N, O and F, is left out, so its count can be short.", "Energies are from the Fermi level, and states are counted down to −12 eV. A shell may have gaps between its marks, so its centre is a mean and needn't be a level. Weight in a distant band can pull a mark far out, and the centre too.", "Densities of states are of both spins, and are converged to about 5%, except beside narrow peaks and in dips. Those at the Fermi level are averaged over about 0.1 eV, so beside a steep edge they take in its tail.", "The rest of the states lies in shells that aren't named, such as most elements' outer s, or in no orbital, as between the atoms. Most metals' empty p shells aren't projected on, so their neighbours' counts and shares take in part of that weight."], "structure": {"cell": {"a": 3.007, "c": 4.914}, "sites": [["Ti", "1a", 0, 0, 0], ["Ti", "1b", "1/3", "2/3", 0.4751], ["N", "1c", "2/3", "1/3", 0.2348], ["H", "1a", 0, 0, 0.6299]], "relaxed_in": "r²SCAN", "starting_structure": "a calculated one, made by putting other elements into a structure from the Materials Project or the Crystallography Open Database and relaxing it with the learned potential PET-OMat"}, "values": {"filled_shells": {"Ti 3d": {"electrons_per_atom": 2.8, "centre_eV": -2.82, "lower_mark_eV": -6.5, "upper_mark_eV": -0.6}, "N 2p": {"electrons_per_atom": 4.1, "centre_eV": -5.51, "lower_mark_eV": -7.0, "upper_mark_eV": -4.8}, "H 1s": {"electrons_per_atom": 1.2, "centre_eV": -6.78, "lower_mark_eV": -8.2, "upper_mark_eV": -5.0}}, "states_at_the_fermi_level_per_eV_per_atom": 0.25, "mean_states_per_eV_per_atom_in_ranges_from_the_fermi_level": {"−1.5 to 0 eV": 0.42, "−0.3 to 0 eV": 0.19, "0 to 0.3 eV": 0.33, "0 to 1.5 eV": 0.56}, "shares_at_the_fermi_level_percent": {"Ti 3d": 94, "N 2p": 3, "the rest": 3}, "states_at_the_fermi_level_per_eV_per_atom_of_its_element": {"Ti 3d": 0.48, "N 2p": 0.029, "H 1s": 0.002}}, "ground_state": {"method": "r²SCAN", "program": "our DFT code", "energy_above_hull_meV_per_atom": 0, "magnetic_order": "none"}, "notes_on_the_results": {"notes": ["Within 1.5 eV of the Fermi level the density of states, per eV and atom and averaged over about 0.1 eV, is highest (0.92) at the upper end of that range. Within 1.5 eV of the Fermi level it is lowest (0.17) at −0.30 eV."]}, "run_times": {"this_property": ["Our DFT code, r²SCAN single point with density of states (4 atoms, 1,372 k-points, 8,750-point k-mesh for the density of states): 23 s on 4 vCPUs (Intel Xeon)."]}}